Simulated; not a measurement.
{"title": "Si₂H₆(g) → SiH₃* + SiH₃*, at whichever two nearby dimer atoms give the lowest path (bare Si and bare Si) on Si(001)-2×1", "sort": "dissociative adsorption", "process": "epitaxy on Si from the vapour, or its doping, pretreatment or contamination", "equation": "Si₂H₆(g) → SiH₃* + SiH₃*", "surface": "Si(001)-2×1: rows of dimers, eight to a cell. It is clean. The site is whichever two nearby dimer atoms give the lowest path (Si and Si), which are bare. In the equation, * marks a group on the surface.", "molecules": ["disilane"], "series": [{"series": "dissociative adsorption, as the reaction changes (crystal: Si; face: (001)-2×1; cover of the other sites: none; at whichever two nearby dimer atoms give the lowest path (bare Si and bare Si))", "what_changes": "the reaction", "here": "Si₂H₆(g) → SiH₃* + SiH₃*"}, {"series": "dissociative adsorption, as the crystal changes (reaction: Si₂H₆(g) → SiH₃* + SiH₃*; face: (001)-2×1; cover of the other sites: none; site: whichever two nearby dimer atoms give the lowest path)", "what_changes": "the crystal", "here": "Si, at whichever two nearby dimer atoms give the lowest path (bare Si and bare Si)"}, {"series": "dissociative adsorption, as the face changes (reaction: Si₂H₆(g) → SiH₃* + SiH₃*; crystal: Si; cover of the other sites: none; at whichever two nearby dimer atoms give the lowest path (bare Si and bare Si))", "what_changes": "the face", "here": "(001)-2×1"}, {"series": "dissociative adsorption, as the strain changes (reaction: Si₂H₆(g) → SiH₃* + SiH₃*; crystal: Si; face: (001)-2×1; cover of the other sites: none; at whichever two nearby dimer atoms give the lowest path (bare Si and bare Si))", "what_changes": "the strain", "here": "none"}, {"series": "dissociative adsorption, as the top layers change (reaction: Si₂H₆(g) → SiH₃* + SiH₃*; crystal: Si; face: (001)-2×1; cover of the other sites: none; site: whichever two nearby dimer atoms give the lowest path)", "what_changes": "the top layers", "here": "the crystal's own, at whichever two nearby dimer atoms give the lowest path (bare Si and bare Si)"}], "method": {"slab": "The slab has 7 atomic layers, and was built at the bulk's r²SCAN+rVV10 lattice constants. Its lowest two layers are held, as is the underside's ending of H. The top's reconstruction and cover were chosen, and weren't tested against others. For this record DFT relaxed all but the 64 held atoms of the slab's 144 (Si₁₁₂H₃₂), in a periodic cell of 15.37 by 15.37 Å at 90° (2.36 nm²) that is 27.5 Å high.", "dft": "Plane-wave PAW DFT in our DFT code, with a cutoff of 510 eV (around which the plane waves fade out), the single k-point (0.25, 0.25), Gaussian smearing of 0.02 eV and a dipole correction. Each gas is one molecule in a box, at the same cutoff. Structures were converged on r²SCAN+rVV10's own forces, to 0.03 eV/Å unless a doubt says otherwise, by our optimiser, in which a learned potential only chooses the next point. Each energy is then a single point with a search for lower electronic states, magnetic ones included. The values in HSE06-D3(BJ), rev-vdW-DF2 and RPBE are such single points on r²SCAN+rVV10's structures, and not those methods' own minima or saddles. RPBE has no dispersion term, so can put a state that dispersion binds, as it does a large adsorbed molecule, far too high.", "search": "Paths were searched with the potential PET-MAD (PET-MAD-S 1.6, learned from r²SCAN without spin), with D3(BJ) added. From 10 choices of reacting atoms it relaxed 336 poses with the bonds half made, tried to climb from 54 of them to saddles, and drove the bonds from 30 other starts, and found 11 paths, repeats included. The choices were of these sorts: the two halves go to the two atoms of one dimer; the two halves go to neighbouring atoms of two dimers in one row; the two halves go to facing atoms of two dimer rows; the two halves go to opposite ends of two neighbouring dimers. 5 of the lowest paths were then tried in DFT. The record gives one that runs downhill from the gas if there is one, and otherwise the lowest, preferring those without side reactions. Each saddle has a negative curvature in DFT, and was followed down on both sides. A lower path, or another reaction altogether, may exist. Any barrier between the gas and the path's start wasn't searched for in DFT.", "zero_point_terms": "They are harmonic, from the vibrations of 14 atoms at and around the reacting bonds, with all the others held. Each is for r²SCAN+rVV10's own states, and needn't suit a method whose value is between others.", "warnings": "The optimiser's points go through the program's interface for dynamics, which can warn of a trajectory's energy whenever the search jumps to an unrelated structure. A real change of electronic state at a given structure shows against its single point, and is then listed as a doubt."}, "known_errors": ["This sort of step missed our check against measurements. Against 3 measured activation energies of hydrides' and HCl's sticking on Si(001) and Ge(001), with zero-point terms added and the lowest of our mechanisms for each, r²SCAN+rVV10 was off by 0.33 eV on average (98% of their mean size), and too low in each. On the same structures the error was 0.26 eV (77%) in HSE06-D3(BJ), 0.21 eV (62%) in rev-vdW-DF2, 0.19 eV (57%) in RPBE. An apparent activation energy of sticking is only a rough measure of the saddle's energy from the gas.", "In 94 random steps of this kind, a second search with two to four times the tries found a path more than 0.1 eV lower, or one with no barrier, in 6, where barriers averaged 1.0 eV. Six slower ones hadn't ended, and neither search can find a mechanism that wasn't among its routes.", "On our structures, mostly of non-metals, VASP's single points repeated 133 of r²SCAN+rVV10's barriers to 0.008 eV on average (1% of their mean size), and 159 reaction energies to 0.012 eV (1%). A finer k-mesh moved such values by under 0.01 eV on average (under 1%), and by 0.17 eV at most.", "Energies are electronic ones, extrapolated to no smearing, with no zero-point, thermal or entropy terms and no spin–orbit coupling. They hold for this slab and coverage, and the slab's size wasn't varied for this case."], "doubts": ["Some of these results are doubtful; see the notes after them."], "reacting_bonds": {"site_and_mechanism": "the two halves go to the two atoms of one dimer", "bonds_to_form": ["Si145–Si12", "Si146–Si11"], "bonds_to_break": ["Si145–Si146"]}, "outcome": "One saddle was found on the path.", "values": [{"quantity": "barrier", "definition": "The energy of the saddle less that of the adsorbed complex. The path itself starts 0.06 eV above the latter, and no barrier between those two was calculated.", "eV": null}, {"quantity": "saddle's energy from the gas", "definition": "The energy of the saddle less that of the reactants apart. It's negative where the saddle lies below the gas's level.", "eV": null}, {"quantity": "reverse barrier", "definition": "The energy of the saddle less that of the path's end.", "eV": null}, {"quantity": "largest rise", "definition": "Each method's own largest rise from one state to a later one, between the reactants and the products, among the states that it calculated. In r²SCAN+rVV10 it's from the adsorbed complex to the saddle.", "eV": null}, {"quantity": "adsorption energy", "definition": "The energy of the adsorbed complex less that of the reactants apart. It's negative where the gas binds, before it reacts. Only places near the reacting sites were searched.", "eV": {"r²SCAN+rVV10": -0.63, "HSE06-D3(BJ)": -0.83, "rev-vdW-DF2": -0.6, "RPBE": 0.14}, "agreement": "The slab's 3 methods with dispersion agree on the sign, and span 0.23 eV, or 37% of r²SCAN+rVV10's value. RPBE, without dispersion, has the opposite sign to r²SCAN+rVV10.", "zero_point_term_to_add_eV": {"r²SCAN+rVV10": 0.02}}, {"quantity": "reaction energy", "definition": "The energy of the path's end less that of the reactants apart. It's negative where the step releases energy. The product is the minimum in which this path ends, and may not be the lowest.", "eV": {"r²SCAN+rVV10": -2.56, "HSE06-D3(BJ)": -2.72, "rev-vdW-DF2": -2.36, "RPBE": -1.76}, "agreement": "The slab's 3 methods with dispersion agree on the sign, and span 0.36 eV, or 14% of r²SCAN+rVV10's value. RPBE, without dispersion, has the same sign as r²SCAN+rVV10.", "zero_point_term_to_add_eV": {"r²SCAN+rVV10": 0.04}}], "notes": ["A separate search over sites and conformers found no product of this equation alone that lies more than 0.05 eV below this path's.", "No rate is given, since the barrier or the vibrations that were calculated don't support one.", "HSE06-D3(BJ)'s values are less sure, since the program warned of the surface before the step, the saddle, the path's end and the adsorbed complex (dispersion reference change)."], "states": {"about": "All of these are r²SCAN+rVV10's, unless a key names another method. An atom's number is its place in the cell, and a bonded neighbour is any atom within about 1.3 times the sum of the covalent radii, which at a saddle can be a mere contact. Energies count from the surface before the step, with any arriving gas far away. An imaginary wavenumber is from DFT's curvature along a direction that the optimiser's model gave, so its size is a lower limit. Stiff vibrations are the harmonic ones above 1300 cm⁻¹, of the atoms around the reacting bonds alone. Bader's charges are left out where their basins were doubtful, and on a slab with covalent bonds between like atoms, where their signs can mislead. Löwdin's are on another scale, and are too positive by the electrons that their orbitals miss, as their mean shows. A slab's gap and edges are those of the whole thin slab at its k-points, surface states and underside included, so they aren't the material's own. Those points omit Γ, so they can overstate even the slab's gap, and serve only to compare states. Where a molecule has no bound empty level, its LUMO is a state of its box. The dipole is the whole cell's, and is positive where its positive end is on top.", "in_order": [{"state": "the surface before the step", "is": "a minimum", "bonded_neighbours_Å": {"Si11": "Si12 2.34, Si23 2.39, Si27 2.39", "Si12": "Si24 2.33, Si28 2.33, Si11 2.34"}, "loewdin_charges_e": {"Si11": -0.12, "Si12": 0.24, "mean of all atoms": 0.04}, "gap_eV": {"r²SCAN+rVV10": 0.58, "HSE06-D3(BJ)": 0.96}, "band_edges_from_the_vacuum_eV": {"r²SCAN+rVV10": {"highest_filled": -5.34, "lowest_empty": -4.76}, "HSE06-D3(BJ)": {"highest_filled": -5.51, "lowest_empty": -4.55}}, "dipole_e_Å": -0.33}, {"state": "the arriving gas", "is": "a molecule of Si₂H₆", "lengths_Å": {"Si145–Si146": 2.34}, "stiff_vibrations_per_cm": [2209, 2214, 2215, 2216, 2224, 2225], "bonded_neighbours_Å": {"Si145": "H150 1.48, H151 1.48, H152 1.48, Si146 2.34", "Si146": "H149 1.48, H148 1.48, H147 1.48, Si145 2.34"}, "loewdin_charges_e": {"Si145": 0.4, "Si146": 0.4, "mean of all atoms": 0.05}, "homo_lumo_gap_eV": {"r²SCAN+rVV10": 7.19, "HSE06-D3(BJ)": 7.45}}, {"state": "the adsorbed complex", "is": "a minimum off the path, the lowest that was found with the gas whole, which may lie at another site", "energy_eV": -0.63, "lengths_Å": {"Si145–Si146": 2.34, "H152–Si10": 1.79, "Si145–Si10": 3.12}, "stiff_vibrations_per_cm": [1830, 2211, 2219, 2227, 2229, 2250], "bonded_neighbours_Å": {"Si10": "H152 1.79, Si26 2.35, Si22 2.35, Si9 2.40", "Si145": "H151 1.48, H150 1.48, H152 1.56, Si146 2.34", "Si146": "H148 1.48, H149 1.48, H147 1.48, Si145 2.34", "H152": "Si145 1.56, Si10 1.79"}, "loewdin_charges_e": {"Si10": 0.24, "Si145": 0.5, "Si146": 0.4, "H152": -0.08, "mean of all atoms": 0.04}, "gap_eV": {"r²SCAN+rVV10": 0.6, "HSE06-D3(BJ)": 0.98}, "dipole_e_Å": 0.04, "other_bonds_since_the_reactants": "Si10–H152 formed"}, {"state": "the path's start", "is": "a minimum", "energy_eV": -0.57, "lengths_Å": {"Si145–Si12": 2.96, "Si146–Si11": 3.47, "Si145–Si146": 2.34}, "other_bonds_since_the_reactants": "Si12–H152 formed"}, {"state": "the saddle", "is": "a saddle", "energy_eV": 0.03, "lengths_Å": {"Si145–Si12": 2.66, "Si146–Si11": 2.51, "Si145–Si146": 2.49}, "angles_deg": {"Si146–Si145–Si12": 98, "Si145–Si146–Si11": 79}, "imaginary_wavenumber_per_cm": 237, "stiff_vibrations_per_cm": [1579, 1935, 2075, 2148, 2173, 2180], "bonded_neighbours_Å": {"Si11": "Si27 2.39, Si23 2.39, Si12 2.43, Si146 2.51", "Si12": "H152 1.61, Si28 2.35, Si24 2.36, Si11 2.43, Si145 2.66", "Si145": "H151 1.49, H150 1.49, H152 1.72, Si146 2.49, Si12 2.66", "Si146": "H147 1.49, H148 1.50, H149 1.53, Si145 2.49, Si11 2.51"}, "loewdin_charges_e": {"Si11": 0.01, "Si12": 0.19, "Si145": 0.34, "Si146": 0.41, "mean of all atoms": 0.04}, "gap_eV": {"r²SCAN+rVV10": 0.48, "HSE06-D3(BJ)": 0.85}, "dipole_e_Å": -0.26, "other_bonds_since_the_reactants": "Si12–H152 formed"}, {"state": "the path's end", "is": "a minimum", "energy_eV": -2.56, "lengths_Å": {"Si145–Si12": 2.35, "Si146–Si11": 2.34, "Si145–Si146": 4.36}, "stiff_vibrations_per_cm": [2188, 2199, 2207, 2211, 2213, 2218], "bonded_neighbours_Å": {"Si11": "Si146 2.34, Si23 2.36, Si27 2.37, Si12 2.41", "Si12": "Si145 2.35, Si28 2.36, Si24 2.37, Si11 2.41", "Si145": "H150 1.49, H152 1.49, H151 1.49, Si12 2.35", "Si146": "H147 1.48, H149 1.49, H148 1.49, Si11 2.34"}, "loewdin_charges_e": {"Si11": 0.04, "Si12": 0.0, "Si145": 0.41, "Si146": 0.42, "mean of all atoms": 0.04}, "gap_eV": {"r²SCAN+rVV10": 0.64, "HSE06-D3(BJ)": 1.02}, "dipole_e_Å": -0.21}]}, "structures": {"about": "Positions in Å of the reacting groups and the atoms that hold them, with the vacuum along +z. The slab is periodic in its plane, so two bonded atoms may be printed a cell apart. The minima and saddles are r²SCAN+rVV10's.", "the path's start": "Si11 8.29 7.67 15.26; Si12 10.62 7.70 14.69; Si23 7.80 5.86 13.79; Si24 11.41 5.67 13.80; Si27 7.79 9.50 13.80; Si28 11.41 9.72 13.76; Si145 10.75 7.65 17.64; Si146 9.12 9.21 18.25; H147 8.65 10.05 17.13; H148 8.00 8.46 18.87; H149 9.73 10.10 19.28; H150 12.01 7.71 18.44; H151 10.29 6.24 17.56; H152 11.39 7.95 16.24", "the saddle": "Si11 8.43 7.68 15.10; Si12 10.84 7.72 14.83; Si23 7.77 5.81 13.78; Si24 11.42 5.67 13.79; Si27 7.81 9.54 13.75; Si28 11.43 9.73 13.77; Si145 10.54 8.06 17.44; Si146 8.08 8.38 17.49; H147 7.77 9.80 17.19; H148 6.81 7.59 17.67; H149 8.50 8.40 18.96; H150 11.57 8.87 18.17; H151 10.67 6.66 17.94; H152 11.67 7.67 16.21", "the path's end": "Si11 8.48 7.69 15.01; Si12 10.89 7.69 14.99; Si23 7.80 5.81 13.75; Si24 11.41 5.72 13.79; Si27 7.80 9.57 13.75; Si28 11.41 9.66 13.78; Si145 11.81 7.74 17.16; Si146 7.45 7.68 17.11; H147 7.78 8.92 17.86; H148 5.98 7.62 16.90; H149 7.88 6.50 17.90; H150 12.78 8.86 17.25; H151 10.76 7.92 18.19; H152 12.52 6.46 17.42"}, "notes_on_the_results": {"doubts": ["Another proposed path, which might be lower, came to nothing in DFT. A fragment took another site first."]}, "run_times": ["relaxations with the learned potential PET-MAD and D3(BJ) (144 atoms): 34 s on 8 vCPUs (AMD EPYC).", "r²SCAN+rVV10 relaxation in our DFT code, with the learned potential PET-MAD choosing the steps, 14 runs (144 to 152 atoms): 44 to 824 s each on 16 vCPUs (AMD EPYC, Intel Xeon, Intel Xeon Platinum 8175M).", "r²SCAN+rVV10 single point in our DFT code, with a search for lower electronic states, 17 runs (144 to 152 atoms): 110 to 744 s each on 16 vCPUs (AMD EPYC, Intel Xeon, Intel Xeon 6975P-C).", "search for the step's paths with the learned potential PET-MAD and D3(BJ), 2 runs (152 atoms): 7,785 to 11,349 s each on 16 vCPUs (AMD EPYC, Intel Xeon).", "r²SCAN+rVV10 relaxation of a molecule in our DFT code, with the learned potential PET-MAD choosing the steps (8 atoms): 16 s on 8 vCPUs (AMD EPYC).", "r²SCAN+rVV10 single point of a molecule in our DFT code, with a search for lower electronic states (8 atoms): 25 s on 8 vCPUs (AMD EPYC).", "r²SCAN+rVV10 search for saddles and their ends in our DFT code, with the learned potential PET-MAD choosing the steps, 2 runs (152 atoms): 9,272 to 9,449 s each on 16 vCPUs (AMD EPYC).", "search for the lowest product with the learned potential PET-MAD and D3(BJ) (152 atoms): 292 s on 16 vCPUs (Intel Xeon).", "rev-vdW-DF2 single point of a molecule in our DFT code, with a search for lower electronic states (8 atoms): 11 s on 8 vCPUs (AMD EPYC).", "RPBE single point of a molecule in our DFT code, with a search for lower electronic states (8 atoms): 6 s on 8 vCPUs (AMD EPYC).", "HSE06-D3(BJ) single point of a molecule in our DFT code, with a search for lower electronic states (8 atoms): 13 s on 8 vCPUs (AMD EPYC).", "rev-vdW-DF2 single point in our DFT code, with a search for lower electronic states, 3 runs (144 to 152 atoms): 59 to 202 s each on 16 vCPUs (AMD EPYC, Intel Xeon).", "RPBE single point in our DFT code, with a search for lower electronic states, 3 runs (144 to 152 atoms): 51 to 76 s each on 16 vCPUs (AMD EPYC).", "HSE06-D3(BJ) single point in our DFT code, with a search for lower electronic states (144 atoms): 22 s on one H200.", "HSE06-D3(BJ) single point in our DFT code, with a search for lower electronic states (152 atoms): 598 s on 16 vCPUs (AMD EPYC).", "r²SCAN+rVV10 force constants by finite differences in our DFT code, 6 runs (144 to 152 atoms): 368 to 1,304 s each on 16 vCPUs (AMD EPYC).", "r²SCAN+rVV10 force constants by finite differences in our DFT code (8 atoms): 80 s on 8 vCPUs (AMD EPYC).", "HSE06-D3(BJ) single point in our DFT code, with a search for lower electronic states (152 atoms): 26 s on one H100.", "rev-vdW-DF2 single points on 3 structures in our DFT code, with a search for lower electronic states (152 atoms): 277 s on 16 vCPUs (AMD EPYC).", "RPBE single points on 3 structures in our DFT code, with a search for lower electronic states (152 atoms): 273 s on 16 vCPUs (AMD EPYC).", "HSE06-D3(BJ) single points on 3 structures in our DFT code, with a search for lower electronic states (152 atoms): 62 s on one H200."]}